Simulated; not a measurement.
{"formula": "PbMgIn2I6", "space_group": "R3", "property": "orbital make-up of the electronic states", "method": {"name": "r²SCAN+rVV10, with Löwdin's projections of the states", "program": "our DFT code", "known_error": "In our tests on 61 crystals, our DFT code and VASP agreed within 0.05 eV on a centre and 1 point on a share nine times in ten, but another choice of orbitals often changes a share by 10 to 60% of itself, and typically moves a centre by 0.1 eV, or by 0.3 for an early metal's d and 0.7 for a metal's p."}, "notes": ["Our DFT code projects the states on free atoms' orbitals, made orthogonal by Löwdin's method, and our own script averages over energy, so counts and shares are approximate.", "A shell's centre is the mean energy of the middle 80% of its filled states, over all its element's atoms, and its marks are the means around their 10% and 90% points. Its count includes its share of the bonds, so a formally empty shell has one too.", "Energies are from the valence-band top, and states are counted down to −17 eV. A shell may have gaps between its marks, so its centre is a mean and needn't be a level. Weight in a distant band can pull a mark far out, and the centre too.", "The shares of the highest filled and the lowest empty state are means over any states that are degenerate with them. Those within 0.3 eV can differ, since a flatter band nearby can outweigh that state.", "The rest of the states lies in shells that aren't named, such as most elements' outer s, or in no orbital, as between the atoms. At the lowest empty state it is so large that the named shells are a poor description. Most metals' empty p shells aren't projected on, so their neighbours' counts and shares take in part of that weight.", "These states are calculated without spin–orbit coupling, which would split I 5p, In 5p and Pb 6p.", "The remaining notes are on the crystal's structure and ground state.", "Without spin–orbit coupling, the gap in r²SCAN+rVV10 of a halide of Tl or Pb is typically about 10% too narrow.", "With spin–orbit coupling a gap in r²SCAN+rVV10 is usually too narrow, so it needn't be nearer the real one than the gap without."], "values": {"filled_shells": {"Pb 6s": {"electrons_per_atom": 2.0, "centre_eV": -7.33, "lower_mark_eV": -9.2, "upper_mark_eV": -1.6}, "Pb 6p": {"electrons_per_atom": 1.5, "centre_eV": null, "lower_mark_eV": null, "upper_mark_eV": -1.7}, "In 5s": {"electrons_per_atom": 2.0, "centre_eV": -2.49, "lower_mark_eV": -4.2, "upper_mark_eV": -0.1}, "In 5p": {"electrons_per_atom": 0.9, "centre_eV": null, "lower_mark_eV": null, "upper_mark_eV": -1.2}, "I 5p": {"electrons_per_atom": 5.4, "centre_eV": -1.89, "lower_mark_eV": -3.6, "upper_mark_eV": -0.6}}, "shares_within_0.3_eV_of_the_valence_band_top_percent": {"I 5p": 62, "In 5s": 34, "In 5p": 1, "Pb 6p": 1, "the rest": 2}, "shares_within_0.3_eV_of_the_conduction_band_bottom_percent": {"Pb 6p": 48, "I 5p": 12, "In 5p": 4, "the rest": 36}, "shares_of_the_highest_filled_state_percent": {"I 5p": 62, "In 5s": 35, "In 5p": 1, "Pb 6s": 1, "the rest": 2}, "shares_of_the_lowest_empty_state_percent": {"Pb 6p": 49, "I 5p": 10, "In 5p": 1, "the rest": 40}}, "structure": {"cell": {"a": 8.32, "c": 20.424}, "sites": [["Pb", "3a", 0, 0, 0], ["Mg", "3a", 0, 0, 0.4982], ["In", "3a", 0, 0, 0.2863], ["In", "3a", 0, 0, 0.7916], ["I", "9b", 0.0117, 0.4095, 0.2405], ["I", "9b", 0.0795, 0.7181, 0.0782]], "relaxed_in": "r²SCAN+rVV10", "starting_structure": "a calculated one from the Alexandria database"}, "ground_state": {"method": "r²SCAN+rVV10", "program": "our DFT code", "energy_above_hull_meV_per_atom": 79, "magnetic_order": "none"}, "notes_on_the_results": {"notes": ["Part of Pb 6p lies far down, among the s bands, which pull its lower mark down to −12.1 eV, and can pull its centre too, which comes out at −3.91 eV, so neither is given as a value.", "Part of In 5p lies far down, among the s bands, which pull its lower mark down to −12.2 eV, and can pull its centre too, which comes out at −3.46 eV, so neither is given as a value."]}, "run_times": {"this_property": ["Our DFT code, r²SCAN+rVV10 single point with density of states (10 atoms, 4×4×4 k-mesh, 8×8×8 k-mesh for the density of states): 72 s on 16 vCPUs (Intel Xeon)."]}}